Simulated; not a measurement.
{"fragment": "O2", "formula": "O2", "covered_by": "hfac*, 2 in the cell, or 1.3 a nm²", "abbreviations": {"hfac": "hexafluoroacetylacetonate, C5HO2F6"}, "face": "Ru(0001)", "about": "Part of a network of reactions for the thermal atomic layer deposition of Ru on itself. The slab was cut from the crystal at rev-vdW-DF2's lattice (a = 2.711, c = 4.276 Å), and is 6.4 Å thick, with its lowest 50% of atoms held. In rev-vdW-DF2's tests of this slab with Cl, CO and an adatom, a finer k-mesh than the energies' moved an energy of adsorption by up to 0.01 eV (0.5%), a wider cell (where the site was the same) by 0.01 eV (0.6%), and more held layers by 0.07 eV (3.3%), where the percentages are of those energies' mean size.", "method": "Plane-wave PAW DFT in our DFT code. rev-vdW-DF2 made the structures and vibrations, from starts that learned potentials proposed, and r²SCAN+rVV10, optB88-vdW and RPBE are single points on those structures. optB88-vdW is close kin to rev-vdW-DF2, so their agreement shows little. RPBE has no dispersion, so it binds large fragments too weakly, to the slab and to each other. A star marks what is adsorbed. Energies are electronic, with no zero-point energy unless they say so. PET-MAD ran with D3 dispersion. The slab is Ru100, with its lowest 50 atoms held, in a cell of 1.59 nm² by 25 Å, with a dipole correction. Its k-mesh is 2×2 shifted for structures and 3×3 shifted for energies, which are extrapolated from a Gaussian smearing of 0.2 eV. Each energy had a search for lower electronic states. rev-vdW-DF2's also tested for a magnet, and the other methods have spin only where it found one. In a bond or a structure the slab's atoms are marked (s) and the layer's (l), and z is from the slab's highest atom under the layer alone. Atoms count as bonded within 1.22 times the sum of their covalent radii plus 0.1 Å, and hollows of different stacking aren't told apart. Wavenumbers are with the slab held still, so by the reduced mass the stretch of a bond to one of its atoms is too low, by up to about half where that atom is much the lighter. The layer is held still too, so the stretch of a heavy atom's bond to one of its light atoms can be several times too low. The layer's copies are spectators, and whatever the equation names is added to them. Every structure has that same count, which stay whole on the slab but are arranged anew, and its energy is taken against the layer alone, as its own search arranged it, which needn't be the lowest way. What is added can squeeze the spectators into the rest of a small cell, which can cost more than on a wide face at this coverage. Only a metal atom that is added, bare or in a complex, may bond to spectators, and not if one of its ligands is their like. Any other bond to one counts as another species, and so as another step. Whether such a layer would form, or last at a process's temperature, isn't tested here.", "the_layer_alone_in_rev-vdW-DF2": {"copies_by_their_bonds": {"C to 1 Ru (×2); C to 2 Ru; O to 2 Ru (×2)": 2}}, "known_errors": ["Against 9 binding energies of H, O and small molecules on Ru, Rh and Ir, derived from measurements, the mean absolute error was 0.33 eV (29% of the mean size) in rev-vdW-DF2, 0.49 (43%) in r²SCAN+rVV10, 0.33 (29%) in optB88-vdW and 0.29 (25%) in RPBE. In rev-vdW-DF2, all of them were too strong. RPBE's error is mostly that of NH₃ and two alkanes, which it binds too weakly or not at all. In rev-vdW-DF2, 7 differences between them of over 0.2 eV (0.61 on average) were 25% off, and 100% had the right sign. So rev-vdW-DF2 missed our pass mark (0.2 eV and 25%, with differences under 50% off and 85% right in sign). Trends between faces are barely tested. No measured case had a halogen, a precursor or a large ligand, or was on Mo or a compound.", "That check is of clean faces. Among spectators only two values were checked, water's binding among O on Ru and CO's barrier to burning among O on Rh (with 0.44 of a layer, against the measured 0.5), and the mean absolute error was 0.18 eV (20% of the mean size) in rev-vdW-DF2, 0.33 (37%) in r²SCAN+rVV10, 0.18 (21%) in optB88-vdW and 0.27 (30%) in RPBE. These are too few for a pass.", "A lower arrangement may exist. A fragment that is no step's reactant has seldom had such a start.", "Of 161 random states and tops on covered faces, a search twice as long from another seed found one lower by over 0.1 eV for 29 (18%), by 1.12 eV at most, and only a higher one for 25. It found one for 1 of the 2 that had none.", "In 14 random cases with no spin in the narrower cells, VASP's r²SCAN+rVV10 gave the saddles' heights over their two ends within 0.008 eV of this program's on average (1.0% of their mean size), and 0.04 eV at worst."], "search": "The learned potential PET-MAD relaxed 56 starts, and then 32 changes to the lowest. The starts brought the free molecule down onto the layer or into a hole in it, or took its poses from the clean face, so a lower form may lie behind a barrier. Some were set aside, as it broke up (6 starts). Another learned potential relaxed the lowest again. DFT relaxed 4 of the proposed structures.", "reaction": "O2(g) → O2*", "its_energy_eV": {"covered": {"rev-vdW-DF2": -2.22, "r²SCAN+rVV10": -2.18, "optB88-vdW": -2.27, "RPBE": -1.34, "range": "0.93 eV, 46% of their mean size (0.09 eV without RPBE)", "signs": "agree"}}, "in_rev-vdW-DF2": {"bonded": "O to 1 Ru; O to 2 Ru", "bonds_to_the_slab_Å": {"O1–Ru(s)": [1.94], "O2–Ru(s)": [2.09, 2.11]}, "own_bonds_Å": {"O1–O2": 1.49}, "bader_charge_e": -0.87, "bader_charges_e": {"O1": -0.4, "O2": -0.47}, "work_function_eV": {"the_layer_alone": 5.59, "with_it": 5.67}, "wavenumbers_cm-1": "138 211 258 300 442 557", "to_the_nearest_spectators_Å": ["O1–F(l) 2.88", "O1–O(l) 3.08"], "structure_Å": "O1 0.00 0.00 1.75; O2 -0.04 -1.48 1.54; Ru(s) -0.02 0.68 -0.07; Ru(s) -1.40 -1.69 -0.07; Ru(s) 1.31 -1.70 -0.05; F(l) 2.43 1.35 2.52; O(l) -2.37 1.96 1.66"}, "notes": ["So that value says nothing of the layer's effect, and isn't given."], "doubts": ["Some of these results are doubtful; see the notes after them."], "notes_on_the_results": {"doubts": ["In rev-vdW-DF2 3 of 4 starts of O2* didn't stay as they were. The lowest of those became 2 O*, 2.92 eV below the given state, which may be short-lived.", "On PET-MAD 6 of 56 starts of O2* broke up, so it may split where it reaches the slab, as most of those starts put it in a ready hole in the layer. Its state is only the lowest that stayed whole."]}, "run_times": ["a search for a fragment's layers with the learned potential PET-MAD (212 atoms): 6,185 s on 16 vCPUs (AMD EPYC).", "anneals by molecular dynamics, and relaxations with a learned potential, and not DFT (128 atoms): 89 s on one shared H100.", "relaxations with a learned potential, and not DFT, 2 runs (128 to 130 atoms): 2 s each on one shared H100.", "rev-vdW-DF2 relaxation of a slab in our DFT code, 8 runs (128 to 130 atoms): 179 to 1,379 s each on 16 vCPUs (AMD EPYC, Intel Xeon).", "a run of our DFT code that needed more memory (128 atoms): 363 s on 16 vCPUs (AMD EPYC).", "rev-vdW-DF2 single point on a slab in our DFT code, with a search for lower electronic states (128 atoms): 447 s on 32 vCPUs (AMD EPYC).", "a search for a fragment's poses with the learned potential PET-MAD (102 atoms): 189 s on 16 vCPUs (AMD EPYC).", "a search for a fragment's poses among spectators with the learned potential PET-MAD (130 atoms): 308 s on 16 vCPUs (AMD EPYC).", "rev-vdW-DF2 single point on a slab in our DFT code, with a search for lower electronic states, 3 runs (128 to 130 atoms): 69 to 1,036 s each on 16 vCPUs (AMD EPYC, Intel Xeon).", "r²SCAN+rVV10 single point on a slab in our DFT code, with a search for lower electronic states, 2 runs (128 to 130 atoms): 515 to 574 s each on 16 vCPUs (Intel Xeon).", "optB88-vdW single point on a slab in our DFT code, with a search for lower electronic states, 2 runs (128 to 130 atoms): 141 to 276 s each on 16 vCPUs (AMD EPYC, Intel Xeon).", "RPBE single point on a slab in our DFT code, with a search for lower electronic states, 2 runs (128 to 130 atoms): 119 to 136 s each on 16 vCPUs (AMD EPYC).", "rev-vdW-DF2 force constants of an adsorbate by finite differences in our DFT code (130 atoms): 933 s on 16 vCPUs (Intel Xeon)."]}